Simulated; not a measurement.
{"formula": "TmMnO3", "space_group": "P6_3cm", "property": "orbital make-up of the electronic states", "method": {"name": "r²SCAN+U (U = 1.7 eV on Mn), with Löwdin's projections of the states", "program": "our DFT code", "known_error": "In our tests on eleven compounds of Cr to Ni, VASP's U, which acts on other orbitals than our DFT code's, gave the d states 1 to 9 points more of the valence edge, in one made the lowest empty state another band's, and moved the d states' centre up by up to 0.4 eV and the anion's p down by up to 0.6 in the five where those were compared, while another choice of orbitals often changes a share by 10 to 60% of itself."}, "notes": ["Our DFT code projects the states on free atoms' orbitals, made orthogonal by Löwdin's method, and our own script averages over energy, so counts and shares are approximate.", "A shell's centre is the mean energy of the middle 80% of its filled states, over all its element's atoms, and its marks are the means around their 10% and 90% points. Its count includes its share of the bonds, so a formally empty shell has one too.", "What a shell has below the lowest energy that is counted, as in the 2s bands of N, O and F, is left out, so its count can be short.", "Energies are from the valence-band top, and states are counted down to −12 eV. A shell may have gaps between its marks, so its centre is a mean and needn't be a level. Weight in a distant band can pull a mark far out, and the centre too.", "The U lowers the filled states of the shell that it acts on and raises the empty ones, so these figures depend on its size.", "The shares of the highest filled and the lowest empty state are means over any states that are degenerate with them. Those within 0.3 eV can differ, since a flatter band nearby can outweigh that state.", "The rest of the states lies in shells that aren't named, such as most elements' outer s, or in no orbital, as between the atoms. Most metals' empty p shells aren't projected on, so their neighbours' counts and shares take in part of that weight.", "The d shell of Tm is wide enough to take in part of the neighbours' states, so its weight in the filled states can be too high.", "The remaining notes are on the crystal's structure and ground state.", "Tm is calculated as trivalent, with its 4f electrons held in the core, so their moment and levels are left out. Its PAW file is pslibrary's, regenerated with an added f projector that was set by agreement with VASP.", "Tm's empty 4f level may really lie below the conduction band, and narrow the gap.", "In our tests on oxides, the gap in r²SCAN with a U missed measured ones by 0.5 eV on average, and was about as often too wide as too narrow.", "r²SCAN+U can choose the wrong magnetic order, or give one to a crystal that really has none."], "caution": "The crystal's structure or ground state is in some doubt; see the notes after the results.", "values": {"filled_shells": {"Tm 5d": {"electrons_per_atom": 1.2, "centre_eV": -3.41, "lower_mark_eV": -5.1, "upper_mark_eV": -1.5}, "Mn 3d": {"electrons_per_atom": 4.9, "centre_eV": -3.19, "lower_mark_eV": -5.1, "upper_mark_eV": -0.7}, "O 2p": {"electrons_per_atom": 5.0, "centre_eV": -2.82, "lower_mark_eV": -4.8, "upper_mark_eV": -1.0}}, "shares_within_0.3_eV_of_the_valence_band_top_percent": {"O 2p": 53, "Mn 3d": 43, "Tm 5d": 1, "the rest": 3}, "shares_within_0.3_eV_of_the_conduction_band_bottom_percent": {"Mn 3d": 54, "O 2p": 23, "Tm 5d": 3, "the rest": 20}, "shares_of_the_highest_filled_state_percent": {"Mn 3d": 49, "O 2p": 48, "Tm 5d": 1, "the rest": 3}, "shares_of_the_lowest_empty_state_percent": {"Mn 3d": 57, "O 2p": 18, "Tm 5d": 5, "the rest": 20}, "other_spins_edge_below_the_valence_band_top_eV": 0.49, "other_spins_edge_above_the_conduction_band_bottom_eV": 0.61, "top_and_bottom_have_opposite_spins": false}, "structure": {"cell": {"a": 6.046, "c": 11.359}, "sites": [["Tm", "2a", 0, 0, 0], ["Tm", "4b", "1/3", "2/3", 0.0454], ["Mn", "6c", 0.3335, 0, 0.2758], ["O", "2a", 0, 0, 0.3014], ["O", "4b", "1/3", "2/3", 0.254], ["O", "6c", 0.3048, 0, 0.1111], ["O", "6c", 0.3614, 0, 0.4401]], "relaxed_in": "r²SCAN+U (U = 1.7 eV on Mn)", "starting_structure": "a calculated one from the Materials Project"}, "ground_state": {"method": "r²SCAN+U", "program": "our DFT code", "energy_above_hull_meV_per_atom": 0, "magnetic_order_without_4f_moments": "ferrimagnetic", "kind_of_order_is_decided_in_this_method": false}, "notes_on_the_results": {"notes": ["The remaining notes are on the crystal's structure and ground state.", "The magnetic order is undecided, since the lowest states are too close to rank with confidence.", "The gap depends on the order: in r²SCAN+U and on the same k-points, another state, with opposed spins and no net moment, has a gap that is 0.05 eV wider.", "The electrons with a U may settle in several states, and this is the lowest that a search found in this cell."]}, "run_times": {"this_property": ["Our DFT code, r²SCAN+U single point with density of states (30 atoms, 75 k-points, 605-point k-mesh for the density of states, spin-polarised): 3.1 min on 16 vCPUs (AMD EPYC)."]}}